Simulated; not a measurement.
{"formula": "BaPtAl2", "space_group": "R-3m", "property": "relaxed structure and formation energy", "method": {"name": "r²SCAN", "program": "dft", "known_error": "On alloys and other crystals with few anions or none in our tests, it missed measured formation enthalpies by 0.05 eV per atom and volumes by 1.5% on average. Its competing phases and elements may have used any of our builds. Put on one zero, their energies agreed within 0.13 meV per atom in nine of ten, but about one magnetic run in fifty ended in another state."}, "notes": ["A learned potential took the relaxation's first steps, and DFT finished it. No distortion of lower symmetry was looked for, except any that an order of spins or orbitals brings, so the crystal may be unstable against one.", "The values with spin–orbit coupling rest on a further run, with no atom moved and the spins started along c. All the others leave it out.", "The hull is built from a list of measured and predicted phases of these elements, in the same method. Most of those were relaxed by a learned potential and then loosely by DFT, which in a few left the potential's cell as it was.", "In our tests the cohesive energies of 22 transition metals missed by 0.4 eV per atom on average, and a compound carries its elements' errors in proportion.", "The states at the Fermi level are averaged over about 0.1 eV.", "The formation energy is relative to bcc Ba, fcc Pt and fcc Al.", "r²SCAN can give a metal moments that are too large, or that the real one lacks, and can choose the wrong order."], "structure": {"cell": {"a": 4.327, "c": 18.474}, "sites": [["Ba", "3a", 0, 0, 0], ["Pt", "3b", 0, 0, 0.5], ["Al", "6c", 0, 0, 0.1947]], "relaxed_in": "r²SCAN", "before_relaxation": {"source": "a calculated one from the Alexandria database", "space_group": "R-3m", "cell": {"a": 4.358, "c": 18.34}, "sites": [["Ba", "3a", 0, 0, 0], ["Pt", "3b", 0, 0, 0.5], ["Al", "6c", 0, 0, 0.1953]]}}, "values": {"formation_energy_eV_per_atom": -0.805, "energy_above_hull_meV_per_atom": 53, "cohesive_energy_eV_per_atom": 4.53, "band_gap_eV": 0.0, "states_at_fermi_level_per_eV_per_atom": 0.55, "unenhanced_sommerfeld_coefficient_mJ_per_K2_per_mol_of_atoms": 1.29, "density_g_per_cm3": 6.42, "volume_Å3_per_atom": 24.97, "magnetic_order": "ferromagnetic", "kind_of_order_is_decided_in_this_method": true, "net_moment_μB_per_formula_unit": 0.65, "formation_energy_with_spin_orbit_eV_per_atom": -0.799, "band_gap_with_spin_orbit_eV": 0.0, "states_at_fermi_level_with_spin_orbit_per_eV_per_atom": 0.54, "dimensions_of_bonding": 3, "is_polar": false, "nearest_neighbours_Å": {"Pt–Al": 2.55, "Ba–Al": 3.58}, "neighbours": {"Ba": "8 Al (6 at 3.58 and 2 at 3.60 Å), 6 Pt at 3.97 Å and 6 Ba at 4.33 Å", "Pt": "6 Al at 2.55 Å and 6 Ba at 3.97 Å", "Al": "3 Pt at 2.55 Å, 3 Al at 2.70 Å and 4 Ba (3 at 3.58 and 1 at 3.60 Å)"}, "lowest_mixture_of_other_formulas": [{"formula": "BaPt2Al5", "space_group": "Immm", "share_of_atoms": 0.471, "formation_energy_eV_per_atom": -0.866, "structure_is_from": "OQMD"}, {"formula": "BaPtAl", "space_group": "P2_13", "share_of_atoms": 0.397, "formation_energy_eV_per_atom": -0.92, "structure_is_by_analogy": true}, {"formula": "Ba4Al5", "space_group": "P6_3/mmc", "share_of_atoms": 0.132, "formation_energy_eV_per_atom": -0.292, "structure_is_from": "the Materials Project"}], "energy_above_that_mixture_meV_per_atom": 6}, "notes_on_the_results": {"notes": ["The crystal lies 53 meV per atom above another structure of this formula, one built by analogy with a form of BaPtIn₂, in space group Cmcm. That structure has a formation energy of −0.858 eV per atom and 24.5 Å³ per atom, and is listed with 8 atoms in its primitive cell. On its own mesh of k-points, that structure's gap is zero in r²SCAN."]}, "run_times": {"relaxation_and_ground_state": ["The learned potential PET-MAD, first guess at the structure, which DFT may not use (4 atoms): 12 s on 4 vCPUs (AMD EPYC).", "r²SCAN single point, 8 runs: from 6 s (4 atoms, 320 k-points, light settings) to 27 s (8 atoms, 160 k-points, spin-polarised, light settings) on 4 vCPUs, summing to 87 s.", "r²SCAN single point (8 atoms, 196 k-points, spin-polarised, light settings): 10 s on 16 vCPUs (AMD EPYC).", "r²SCAN relaxation, 2 runs (4 atoms, 392 k-points): 11 s (5 steps) and 40 s (spin-polarised, 6 steps) on 4 vCPUs.", "r²SCAN relaxation, 2 runs (4 atoms, 2,560 k-points, 4 steps): 12 s and 16 s (spin-polarised) on 16 vCPUs (AMD EPYC).", "r²SCAN single point with band energies (4 atoms, 2,560 k-points, bands at 278 k-points, spin-polarised): 12 s on 16 vCPUs (AMD EPYC).", "r²SCAN single point with density of states (4 atoms, 1,568 k-points, spin-polarised): 14 s on 16 vCPUs (AMD EPYC).", "r²SCAN+SOC single point with density of states (4 atoms, 1,568 k-points): 24 s on 16 vCPUs (AMD EPYC).", "Together these used 33 vCPU-minutes."]}}